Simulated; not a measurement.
{"formula": "Fr2UO2S2", "space_group": "C2/m", "property": "refractive index and optical absorption", "method": {"name": "r²SCAN+rVV10 by independent particles, moved to HSE06's gap, without excitons, local fields, phonons or spin–orbit coupling", "program": "dft", "known_error": "In our tests on 54 crystals with direct gaps over 1.2 eV, it missed the refractive index measured below the gap by 3% on average, while Abbe numbers were about a quarter too high, and absorption near the edge was often only half the measured."}, "notes": ["With an empty 5f shell, the real absorption can begin far under HSE06's gap. UO₃'s begins about 1 eV under it (Wei et al., Chem. Sci. 16, 6744, 2025), and uranyl salts absorb from 2.5 eV (Skrodzki et al., Sci. Rep. 8, 11629, 2018), though our HSE06 gives UO₂F₂ a gap of 5.0 eV. If p, d or f levels of uranium form a band edge, spin–orbit coupling mixes them, which can brighten a weak or forbidden transition, though not one that parity forbids, and can shrink the spread between polarisations. r²SCAN+rVV10 misplaces the f levels of uranium, so the transitions from or to them are unreliable.", "The onsets share the error of HSE06's gap. In our three tests on gaps that end in an empty f level, HSE06 without spin–orbit coupling lay 0 to 1.1 eV above the measured optical gap.", "The remaining notes are on the crystal's structure and ground state.", "Nearly all the compounds of Fr from which the hull is built are copies of like elements' compounds, so a missing competing phase is likelier than usual.", "The gap in r²SCAN+rVV10 is typically 20 to 30% too narrow, by our tests.", "With spin–orbit coupling a gap in r²SCAN+rVV10 is usually too narrow, so it needn't be nearer the real one than the gap without."], "caution": "Some of these results are doubtful; see the notes after them.", "structure": {"cell": {"a": 13.663, "b": 4.139, "c": 7.924, "beta": 118.46}, "sites": [["Fr", "4i", 0.1751, 0, 0.686], ["U", "2a", 0, 0, 0], ["O", "4i", 0.1468, 0, 0.0607], ["S", "4i", 0.4617, 0, 0.7512]], "relaxed_in": "r²SCAN+rVV10", "starting_structure": "a guess, made by putting other elements into another crystal's structure, with its cell estimated from like compounds, by learned potentials and a fit to DFT's volumes"}, "values": {"refractive_index_at_long_wavelengths": 2.07, "electronic_permittivity": 4.3, "refractive_index_at_589_nm": 2.21, "refractive_index_at_589_nm_by_polarisation": {"at 18° from a": 2.01, "at 11° from c": 2.15, "along b": 2.45}, "birefringence_at_long_wavelengths": 0.261, "birefringence_at_589_nm": 0.444, "abbe_number": null, "onset_of_direct_absorption_at_1_per_μm_eV": 2.76, "onset_above_band_gap_eV": 0.13, "onset_of_direct_absorption_at_10_per_μm_eV": 2.9, "direct_absorption_at_589_nm_per_μm": 0, "efficiency_of_an_ideal_solar_cell_0.5_μm_thick_by_direct_absorption_percent": 7.5}, "ground_state": {"method": "r²SCAN+rVV10", "program": "dft", "energy_above_hull_meV_per_atom": 0, "magnetic_order": "none"}, "notes_on_the_results": {"notes": ["Every transition is moved up by 1.05 eV, which makes the least direct gap 2.73 eV, as in HSE06. The band gap in HSE06 is 2.63 eV, and without phonons nothing is absorbed between the two.", "The transition across r²SCAN+rVV10's least direct gap, at Γ, is weak: its Kane energy 2|p|²/m is 0.02 eV, as a mean over polarisations. The first transition at that point whose mean Kane energy is 1 eV or more lies 2.40 eV higher.", "Some polarisation reaches 1 per μm at 2.74 eV, and at 2.86 eV all of them do, a spread of 0.12 eV. The first polarisation lies along c and the last at 43° from a, 77° apart.", "Up to 10 eV, the mean ε₂, smoothed by 0.1 eV, has 5 peaks, of which the lowest in energy and the most prominent are 4.3 at 3.3 eV, 2.3 at 4.1 eV, 2.5 at 4.8 eV and 7.0 at 8.3 eV.", "The mean index rises by 0.1839 from 656 to 486 nm, for an Abbe number of 6.6, which doesn't count, since the crystal absorbs at or near those wavelengths.", "Sunlight (AM1.5G) offers 4.7 mA/cm² above the band gap of 2.63 eV, of which a film 500 nm thick on a mirror, with no reflection at its front, absorbs 3.5 by direct transitions. With only the radiative loss of a perfect absorber with that gap, a film's efficiency would be 7.5%.", "Spin–orbit coupling, which is left out, narrows the least direct gap by 0.35 eV, and may move the onsets by as much. A solar cell's efficiency could be far from this one."]}, "run_times": {"this_property": ["HSE06 single point with band energies (7 atoms, 54 k-points, bands at 9 k-points): 3.2 min on 16 vCPUs (AMD EPYC).", "r²SCAN+rVV10 single point with independent-particle optics, 2 runs (7 atoms, 96 k-points): 56 s (1 k-point for the optics, 26 empty bands) and 18 min (48 empty bands, k·p interpolation between the k-points) on 4 vCPUs (Intel Xeon).", "Together these used 2.1 vCPU-hours."]}}